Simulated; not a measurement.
{"formula": "Li4Sr3Si2N6", "space_group": "C2/m", "property": "surface energy and band edges", "of": {"face": "(0 0 1)", "termination": "half a plane of Sr, with 2 Li at 0.75 Å beneath it as cut"}, "method": {"name": "r²SCAN on a slab, with HSE06 for the band edges that are marked so", "program": "dft", "known_error": "In our tests on ten faces, ionisation energies were on average 0.4 eV off in HSE06 and 0.8 in r²SCAN, and up to 1.1 and 1.7 too low (MgO), and seven faces' affinities 0.3 and 0.4 eV off on average, and up to 0.9 and 1.2; the surface energy is untested."}, "notes": ["The band edges are the crystal's own, and leave out the face's states in the gap.", "The cut leaves half of one plane on each side, and a face that ends in a whole plane can have very different values.", "The slab is bare and stoichiometric. A learned potential (PET-OMat) chose its cut and starting positions, from which r²SCAN relaxed it, with its middle held. A reconstruction may have been missed.", "The remaining notes are on the crystal's structure and ground state.", "The gap in r²SCAN is typically 20 to 30% too narrow, by our tests."], "caution": "Some of these results are doubtful; see the notes after them.", "values": {"surface_energy_J_per_m2": 1.07, "ionisation_energy_eV": 2.07, "electron_affinity_eV": -0.47, "ionisation_energy_hse06_eV": 2.39, "electron_affinity_hse06_eV": -0.82, "gap_at_face_eV": 0.87, "empty_surface_states_below_conduction_bottom_eV": 1.67, "tensile_surface_stress_averaged_over_directions_N_per_m": 1.5, "outer_atoms_move_out_from_slab_middle_A": {"Sr": -0.24}}, "structure": {"cell": {"a": 6.116, "b": 9.649, "c": 6.193, "beta": 89.73}, "sites": [["Li", "8j", 0.1382, 0.324, 0.1206], ["Sr", "2a", 0, 0, 0], ["Sr", "4h", 0, 0.1919, 0.5], ["Si", "4i", 0.39, 0, 0.3277], ["N", "4i", 0.3185, 0, 0.6212], ["N", "8j", 0.1991, 0.3499, 0.7956]], "relaxed_in": "r²SCAN", "starting_structure": "a calculated one from the Materials Project", "slab": {"atoms": 90, "thickness_A": 18.6, "surface_cell": {"a": 6.12, "b": 9.65, "gamma": 90.0}}}, "ground_state": {"method": "r²SCAN", "program": "dft", "energy_above_hull_meV_per_atom": 0, "magnetic_order": "none"}, "notes_on_the_results": {"notes": ["The lowest of the face's empty states lies only 1.20 eV under the vacuum level, and so may reach well outside the face.", "The cut breaks 13.6 Li–N (2.06 Å) and 10.2 Sr–N (2.67 to 3.04 Å) bonds per nm², for the two new faces together."]}, "run_times": {"this_property": ["The learned potential PET-OMat, first guess at the structure, which DFT may not use (15 atoms): 8 s on 4 vCPUs (Intel Xeon).", "The learned potential PET-OMat, screening and relaxations of candidate slabs, 3 runs (at most 128 atoms): from 95 s (1 face) to 19 min (16 faces) on 16 vCPUs (AMD EPYC), summing to 23 min.", "r²SCAN relaxation in a fixed cell (45 atoms, 6 k-points, cell with vacuum, 7 steps): 22 s on 16 vCPUs (Intel Xeon).", "r²SCAN relaxation in a fixed cell (60 atoms, 6 k-points, cell with vacuum, 7 steps): 47 s on 4 vCPUs (Intel Xeon 6975P-C).", "r²SCAN single point, 4 runs: from 16 s (30 atoms, 90 k-points) to 93 s (60 atoms, 15 k-points, cell with vacuum) on 4 vCPUs, summing to 3.5 min.", "r²SCAN relaxation in a fixed cell, 4 runs (cell with vacuum): from 26 s (75 atoms, 6 k-points, 5 steps) to 51 s (90 atoms, 8 k-points, 5 steps) on 16 vCPUs (AMD EPYC), summing to 2.7 min.", "r²SCAN single point, 14 runs: from 11 s (30 atoms, 105 k-points) to 2.0 min (45 atoms, 90 k-points, cell with vacuum) on 16 vCPUs (AMD EPYC), summing to 8.3 min.", "r²SCAN single point, 2 runs (15 atoms): 9 s (4×4×4 k-mesh) and 11 s (80 k-points) on 4 vCPUs (AMD EPYC).", "r²SCAN single point with band energies, 3 runs (cell with vacuum): from 57 s (75 atoms, 12 k-points, bands at 29 k-points) to 77 s (90 atoms, 15 k-points, bands at 17 k-points) on 16 vCPUs (AMD EPYC), summing to 3.4 min.", "r²SCAN single point with band energies, 2 runs (15 atoms, bands at 1 k-point): 6 s (48 k-points) and 8 s (45 k-points) on 4 vCPUs (AMD EPYC).", "HSE06 single point with band energies (15 atoms, 48 k-points, bands at 1 k-point): 11 s on 16 vCPUs (AMD EPYC).", "HSE06 single point, 3 runs (6 k-points, cell with vacuum): from 51 s (45 atoms) to 93 s (60 atoms) on 16 vCPUs (AMD EPYC), summing to 3.8 min.", "Together these used 11 vCPU-hours.", "These runs were for 5 cuts of its faces together."]}}